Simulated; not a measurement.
{"formula": "Cu3Ga2(SeO3)6", "space_group": "P2_1/c", "property": "pair of antisites", "of": {"defect": "Cu and Ga on each other's sites", "charge": 0}, "method": {"name": "r²SCAN supercell, relaxed in a fixed cell", "program": "dft", "known_error": "It wasn't checked against measurement; in our tests larger cells changed it by up to 0.52 eV, and may change it by more where the two atoms aren't neighbours or leave their sites."}, "notes": ["Two nearby atoms of unlike elements, from among Cu and Ga, were exchanged in an antiferromagnetic supercell of 116 atoms that repeats every 11.2 Å, and all atoms were relaxed in the fixed cell.", "Only the neutral defect was calculated, though in a crystal with a gap a charged one may cost less.", "An element's sites are numbered in the order in which the structure lists them.", "The remaining notes are on the crystal's structure and ground state.", "r²SCAN can choose the wrong magnetic order, or give one to a crystal that really has none."], "caution": "The crystal's structure or ground state is in some doubt; see the notes after the results.", "structure": {"cell": {"a": 12.279, "b": 8.19, "c": 7.605, "beta": 95.84}, "sites": [["Cu", "2a", 0, 0, 0], ["Cu", "4e", 0.1206, 0.1243, 0.3681], ["Ga", "4e", 0.3254, 0.5064, 0.1342], ["Se", "4e", 0.1069, 0.6885, 0.1877], ["Se", "4e", 0.2866, 0.0972, 0.0517], ["Se", "4e", 0.4561, 0.698, 0.862], ["O", "4e", -0.0009, 0.7335, 0.5427], ["O", "4e", 0.017, 0.5362, 0.2451], ["O", "4e", 0.1781, 0.0323, 0.154], ["O", "4e", 0.177, 0.594, 0.0364], ["O", "4e", 0.2465, 0.0171, 0.8496], ["O", "4e", 0.2498, 0.1985, 0.5126], ["O", "4e", 0.3673, 0.7331, 0.1913], ["O", "4e", 0.3869, 0.526, 0.9116], ["O", "4e", 0.4463, 0.1107, 0.756]], "relaxed_in": "r²SCAN", "starting_structure": "a measured one from the Crystallography Open Database"}, "values": {"energy_to_exchange_two_nearby_atoms_eV": 1.0}, "ground_state": {"method": "r²SCAN", "program": "dft", "energy_above_hull_meV_per_atom": 0, "magnetic_order": "antiferromagnetic"}, "notes_on_the_results": {"notes": ["The cheapest pair is Cu2–Ga (3.24 Å), whose exchange takes 1.00 eV.", "The mean distance to the atoms that were nearest to each site goes from 1.98 to 1.94 Å with Ga on Cu2's site (4 O) and from 1.99 to 2.12 Å with Cu on Ga's site (6 O, which end at 1.91 to 2.45 Å). Those atoms are each site's nearest before the swap, and needn't be so afterwards.", "The exchanged atoms' moments: Cu +0.7 μB, against −0.7 on its own site. Each is counted in a sphere whose size follows the atom's shortest bond, so part of a change can come from that. It has a net moment of 2.00 μB. The crystal's gap in r²SCAN is 1.22 eV, and the swap leaves 1.0 electrons in it, about 0.6 eV above the valence band. Further filled levels lie up to about 0.1 eV above the valence band.", "A learned potential (PET-OMat) gave DFT its first guesses, and found no other low minimum by pushing the atoms around this pair, leaving aside any in which it goes back. Also relaxed: Cu1–Ga (5.78 Å), 0.03 eV higher; Cu1–Ga (5.70 Å), 0.08 eV higher; Cu1–Ga (5.10 Å), 0.10 eV higher.", "The remaining notes are on the crystal's structure and ground state.", "Without a U, the gap in r²SCAN of a compound with moments on an open d shell can be several times too narrow."]}, "run_times": {"this_property": ["The learned potential PET-OMat, relaxations of a supercell with an antisite pair (116 atoms, 4 defect positions): 2.7 min on 16 vCPUs (AMD EPYC).", "r²SCAN relaxation in a fixed cell, 6 runs (116 atoms, 4 k-points, spin-polarised): from 56 s (3 steps) to 3.6 min (7 steps) on 16 vCPUs, summing to 18 min.", "r²SCAN single point, 12 runs (spin-polarised): from 42 s (58 atoms, 8 k-points) to 6.2 min (116 atoms, 12 k-points) on 16 vCPUs (Intel Xeon), summing to 30 min.", "Together these used 13 vCPU-hours.", "Its runs, timed or not, include those on the perfect crystal."]}}